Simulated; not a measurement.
{"formula": "V6Mo5Ge", "space_group": "Immm", "property": "relaxed structure and formation energy", "method": {"name": "r²SCAN", "program": "dft", "known_error": "On alloys and other crystals with few anions or none in our tests, it missed measured formation enthalpies by 0.05 eV per atom and volumes by 1.5% on average. Its competing phases and elements may have used any of our builds. Put on one zero, their energies agreed within 0.13 meV per atom in nine of ten, but about one magnetic run in fifty ended in another state."}, "notes": ["A learned potential took the relaxation's first steps, and DFT finished it. No distortion of lower symmetry was looked for, except any that an order of spins or orbitals brings, so the crystal may be unstable against one.", "The hull is built from a list of measured and predicted phases of these elements, in the same method. Most of those were relaxed by a learned potential and then loosely by DFT, which in a few left the potential's cell as it was.", "In our tests the cohesive energies of 22 transition metals missed by 0.4 eV per atom on average, and a compound carries its elements' errors in proportion.", "The states at the Fermi level are averaged over about 0.1 eV.", "A label such as V1 counts that element's sites, in the structure's order.", "The formation energy is relative to bcc V, bcc Mo and diamond Ge.", "Our list of phases has no other structure of this formula, so none was compared."], "structure": {"cell": {"a": 4.295, "b": 6.125, "c": 12.973}, "sites": [["V", "4g", 0, 0.2397, 0], ["V", "8l", 0, 0.2528, 0.3314], ["Mo", "2b", 0, 0.5, 0.5], ["Mo", "4i", 0, 0, 0.1689], ["Mo", "4j", 0.5, 0, 0.3403], ["Ge", "2c", 0.5, 0.5, 0]], "relaxed_in": "r²SCAN", "before_relaxation": {"source": "a calculated one from the Alexandria database", "space_group": "Immm", "cell": {"a": 4.321, "b": 6.166, "c": 13.006}, "sites": [["V", "4g", 0, 0.2397, 0], ["V", "8l", 0, 0.2531, 0.3313], ["Mo", "2b", 0, 0.5, 0.5], ["Mo", "4i", 0, 0, 0.1689], ["Mo", "4j", 0.5, 0, 0.3396], ["Ge", "2c", 0.5, 0.5, 0]]}}, "values": {"formation_energy_eV_per_atom": -0.175, "energy_above_hull_meV_per_atom": 44, "cohesive_energy_eV_per_atom": 5.18, "band_gap_eV": 0.0, "states_at_fermi_level_per_eV_per_atom": 0.61, "unenhanced_sommerfeld_coefficient_mJ_per_K2_per_mol_of_atoms": 1.45, "density_g_per_cm3": 8.35, "volume_Å3_per_atom": 14.22, "magnetic_order": "none", "dimensions_of_bonding": 3, "is_polar": false, "nearest_neighbours_Å": {"V–Mo": 2.6, "V–Ge": 2.67}, "neighbours": {"V1": "6 Mo (2 at 2.60, 2 at 2.61 and 2 at 2.64 Å), 2 Ge at 2.67 Å and 6 V (1 at 2.94, 4 at 3.07 and 1 at 3.19 Å)", "V2": "7 Mo at 2.61 to 2.69 Å, 1 Ge at 2.68 Å and 6 V at 3.01 to 3.10 Å", "Mo1": "8 V (4 at 2.60 and 4 at 2.66 Å), 2 Ge at 3.06 Å and 4 Mo at 3.07 Å", "Mo2": "8 V (2 at 2.61, 4 at 2.63 and 2 at 2.64 Å) and 6 Mo (2 at 3.06, 2 at 3.07 and 2 at 3.09 Å)", "Mo3": "8 V (2 at 2.61, 4 at 2.65 and 2 at 2.69 Å), 2 Ge at 2.98 Å and 4 Mo (2 at 3.06 and 2 at 3.09 Å)", "Ge": "8 V (4 at 2.67 and 4 at 2.68 Å) and 6 Mo (4 at 2.98 and 2 at 3.06 Å)"}, "lowest_mixture_of_other_formulas": [{"formula": "V2Mo3", "space_group": "R-3m", "share_of_atoms": 0.667, "formation_energy_eV_per_atom": -0.137, "structure_is_from": "Alexandria"}, {"formula": "V3Ge", "space_group": "Pm-3n", "share_of_atoms": 0.2, "formation_energy_eV_per_atom": -0.384, "structure_is_from": "the Materials Project"}, {"formula": "V5MoGe2", "space_group": "P-4m2", "share_of_atoms": 0.133, "formation_energy_eV_per_atom": -0.379, "structure_is_from": "OQMD"}], "energy_above_that_mixture_meV_per_atom": 44}, "notes_on_the_results": {"notes": ["No lower state came from starting with parallel or opposed spins."]}, "run_times": {"relaxation_and_ground_state": ["The learned potential PET-OMat, first guess at the structure, which DFT may not use (12 atoms): 10 s on 4 vCPUs (Intel Xeon).", "r²SCAN single point, 8 runs (12 atoms): from 15 s (192 k-points, light settings) to 42 s (192 k-points, spin-polarised, light settings) on 4 vCPUs (AMD EPYC), summing to 3.7 min.", "r²SCAN single point, 3 runs: from 9 s (12 atoms, 540 k-points) to 23 s (24 atoms, 96 k-points, spin-polarised, light settings) on 16 vCPUs (AMD EPYC), summing to 51 s.", "r²SCAN relaxation (12 atoms, 240 k-points, 6 steps): 14 s on 16 vCPUs (AMD EPYC).", "r²SCAN single point with band energies (12 atoms, 243 k-points, bands at 220 k-points): 11 s on 16 vCPUs (AMD EPYC).", "Together these used 36 vCPU-minutes."]}}